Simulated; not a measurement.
{"material": "Fe(110) on NiSi(011) (MnP structure)", "family": "metal films on ceramics with which they would react", "design": {"metal": "Fe(110)", "substrate": "NiSi(011)"}, "interface": "Fe(110) on NiSi(011) (MnP structure)", "metal_structure": "bcc", "model": "A clean film on a clean face, at 0 K. It is strained to a common cell with at least six of its atoms to a layer, and never to a smaller one or a multiple of that, even where the two lattices match, so it usually meets the face at many different sites. The work of adhesion is the work to part them, or twice the metal's surface energy if that is less. The contact angle follows from it by the Young–Dupré equation.", "method": "r²SCAN+rVV10 with PAW at 450 eV, in the DFT code. The learned potential PET-MAD searched for the face's reconstruction and the film's placing, and DFT relaxed the lowest that it found, with the ceramic's lower half held and the film's outer layers rigid. There is no dipole correction. Each material's crystal and surface energy, and an insulator's band edges, were calculated once beforehand, and aren't among this design's timed runs.", "check_against_measurements": {"summary": "This method failed its check. On 45 pairs that would react, changes in the work of adhesion were 1.3 J/m² from those of liquid drops, mostly read at second hand, where 0.45 was allowed and predicting none gives 0.94. Under half of the large changes had the right sign. The drops' works were divided by 0.78, for temperature. A real drop lies on the products of its reaction, while this film lies on the unreacted crystal. The angle was not scored, and the height and any barrier are unchecked.", "properties": {}}, "warnings": ["PET-MAD has no spin and distorts iron films, so this placing is little better than random. A defect left in the film can lower the work by about 0.25 J/m².", "The pair was screened for reactions by a potential with no spin, which can miss this metal's."], "caution": "Some of these results are doubtful; see the notes after them.", "work_of_adhesion_J_per_m2": 3.57, "work_to_part_J_per_m2": 3.57, "work_to_part_before_sides_relax_J_per_m2": 4.62, "work_to_part_by_PET_MAD_J_per_m2": 4.11, "given_back_as_sides_relax_J_per_m2": {"film": 0.6, "ceramic": 0.45}, "contact_angle_degrees": 75, "metal_surface_energy_J_per_m2": 2.84, "ceramic_surface_energy_mean_of_both_faces_J_per_m2": 1.97, "first_layer_above_highest_ceramic_atom_angstrom": 0.86, "first_layer_to_nearest_ceramic_atom": {"Fe–Si": {"least_angstrom": 2.23, "mean_angstrom": 2.47, "film_atoms": 11, "film_atoms_near_the_least": 9, "near_means_within_angstrom": 0.35}, "Fe–Ni": {"least_angstrom": 2.47, "mean_angstrom": 2.67, "film_atoms": 11, "film_atoms_near_the_least": 8, "near_means_within_angstrom": 0.35}}, "in_the_top_angstrom_of_a_cell_of_the_bare_face": "2 Si and 4 Ni", "area_angstrom2": 66.1, "film_principal_strains": [0.0471, -0.0037], "angle_as_laid_between_film_shortest_in_plane_bond_and_face_shortest_repeat_degrees": 43.6, "k_mesh": [4, 3, 1], "crystals": ["NiSi is indexed in Pnma, with a = 5.106 Å, b = 3.337 Å, c = 5.549 Å, as DFT relaxed it. It started from the Crystallography Open Database's entry 2300558, which PET-MAD relaxed first."], "structure_relaxed_by_PET_MAD": {"cell_angstrom": [[0.0, 6.475, 0.0], [-10.213, 0.0, 0.0], [0.0, 0.0, 25.443]], "elements": ["Si", "Si", "Si", "Si", "Ni", "Ni", "Ni", "Ni", "Ni", "Ni", "Ni", "Ni", "Si", "Si", "Si", "Si", "Si", "Si", "Si", "Si", "Ni", "Ni", "Ni", "Ni", "Ni", "Ni", "Ni", "Ni", "Si", "Si", "Si", "Si", "Si", "Si", "Si", "Si", "Ni", "Ni", "Ni", "Ni", "Ni", "Ni", "Ni", "Ni", "Si", "Si", "Si", "Si", "Fe", "Fe", "Fe", "Fe", "Fe", "Fe", "Fe", "Fe", "Fe", "Fe", "Fe", "Fe", "Fe", "Fe", "Fe", "Fe", "Fe", "Fe", "Fe", "Fe", "Fe", "Fe", "Fe", "Fe", "Fe", "Fe", "Fe", "Fe", "Fe", "Fe", "Fe", "Fe", "Fe", "Fe", "Fe", "Fe", "Fe", "Fe", "Fe", "Fe", "Fe", "Fe", "Fe", "Fe"], "positions_angstrom": [[-1.682, 2.811, 5.5], [-6.788, 2.811, 5.5], [-0.868, 6.049, 5.501], [-5.974, 6.049, 5.501], [-5.103, 1.52, 6.281], [-10.21, 1.52, 6.281], [-2.553, 4.756, 6.278], [-7.66, 4.756, 6.278], [-0.064, 4.122, 6.485], [-5.17, 4.122, 6.485], [-2.487, 0.884, 6.486], [-7.593, 0.884, 6.486], [-4.177, 6.051, 7.211], [-9.283, 6.051, 7.211], [-3.479, 2.815, 7.211], [-8.586, 2.815, 7.211], [-1.606, 4.282, 8.248], [-6.713, 4.282, 8.248], [-0.946, 1.044, 8.248], [-6.053, 1.044, 8.248], [-5.066, 2.973, 8.989], [-10.172, 2.973, 8.989], [-2.594, 6.211, 8.989], [-7.7, 6.211, 8.989], [-0.028, 5.661, 9.322], [-5.118, 5.645, 9.311], [-2.547, 2.388, 9.336], [-7.619, 2.413, 9.358], [-4.177, 1.082, 10.196], [-9.241, 1.089, 10.145], [-3.449, 4.316, 10.133], [-8.564, 4.346, 10.094], [-0.958, 2.599, 11.019], [-6.009, 2.665, 11.12], [-1.697, 5.962, 11.079], [-6.713, 6.001, 11.065], [-5.03, 4.642, 11.739], [-10.21, 4.56, 11.679], [-2.669, 1.469, 12.012], [-7.756, 1.428, 11.992], [-2.441, 4.093, 12.249], [-7.548, 4.02, 12.096], [-0.106, 0.647, 12.069], [-5.249, 0.834, 12.212], [-4.228, 3.257, 13.424], [-8.705, 2.844, 13.838], [-3.495, 6.019, 12.885], [-8.603, 5.877, 12.714], [-7.864, 4.81, 14.523], [-9.331, 7.161, 14.433], [-10.495, 4.885, 14.134], [-10.813, 9.094, 13.263], [-11.771, 7.082, 14.199], [-13.27, 5.315, 14.924], [-12.528, 9.347, 14.543], [-14.437, 7.616, 14.448], [-17.064, 7.043, 14.203], [-15.748, 11.762, 14.14], [-6.346, 9.29, 14.002], [-6.401, 3.848, 16.127], [-7.574, 6.26, 16.242], [-9.405, 4.333, 16.144], [-8.147, 8.621, 16.02], [-10.609, 6.446, 16.097], [-11.756, 4.387, 16.163], [-10.64, 8.714, 15.849], [-12.912, 7.36, 16.164], [-15.086, 5.727, 16.178], [-14.301, 9.638, 16.023], [-16.046, 7.946, 16.107], [-7.791, 4.752, 17.924], [-8.72, 7.106, 17.924], [-10.576, 5.34, 17.924], [-9.648, 9.461, 17.924], [-11.505, 7.695, 17.924], [-13.362, 5.929, 17.924], [-12.433, 10.049, 17.924], [-14.29, 8.283, 17.924], [-16.147, 6.518, 17.924], [-15.219, 10.638, 17.924], [-6.863, 8.872, 17.924], [-6.398, 4.457, 19.943], [-7.327, 6.812, 19.943], [-9.184, 5.046, 19.943], [-8.255, 9.166, 19.943], [-10.112, 7.4, 19.943], [-11.969, 5.634, 19.943], [-11.041, 9.755, 19.943], [-12.898, 7.989, 19.943], [-14.754, 6.223, 19.943], [-13.826, 10.344, 19.943], [-15.683, 8.578, 19.943]]}, "structure_relaxed_by_DFT": {"cell_angstrom": [[0.0, 6.475, 0.0], [-10.213, 0.0, 0.0], [0.0, 0.0, 25.443]], "elements": ["Si", "Si", "Si", "Si", "Ni", "Ni", "Ni", "Ni", "Ni", "Ni", "Ni", "Ni", "Si", "Si", "Si", "Si", "Si", "Si", "Si", "Si", "Ni", "Ni", "Ni", "Ni", "Ni", "Ni", "Ni", "Ni", "Si", "Si", "Si", "Si", "Si", "Si", "Si", "Si", "Ni", "Ni", "Ni", "Ni", "Ni", "Ni", "Ni", "Ni", "Si", "Si", "Si", "Si", "Fe", "Fe", "Fe", "Fe", "Fe", "Fe", "Fe", "Fe", "Fe", "Fe", "Fe", "Fe", "Fe", "Fe", "Fe", "Fe", "Fe", "Fe", "Fe", "Fe", "Fe", "Fe", "Fe", "Fe", "Fe", "Fe", "Fe", "Fe", "Fe", "Fe", "Fe", "Fe", "Fe", "Fe", "Fe", "Fe", "Fe", "Fe", "Fe", "Fe", "Fe", "Fe", "Fe", "Fe"], "positions_angstrom": [[-1.682, 2.811, 5.5], [-6.788, 2.811, 5.5], [-0.868, 6.049, 5.501], [-5.974, 6.049, 5.501], [-5.103, 1.52, 6.281], [-10.21, 1.52, 6.281], [-2.553, 4.756, 6.278], [-7.66, 4.756, 6.278], [-0.064, 4.122, 6.485], [-5.17, 4.122, 6.485], [-2.487, 0.884, 6.486], [-7.593, 0.884, 6.486], [-4.177, 6.051, 7.211], [-9.283, 6.051, 7.211], [-3.479, 2.815, 7.211], [-8.586, 2.815, 7.211], [-1.606, 4.282, 8.248], [-6.713, 4.282, 8.248], [-0.946, 1.044, 8.248], [-6.053, 1.044, 8.248], [-5.066, 2.973, 8.989], [-10.172, 2.973, 8.989], [-2.594, 6.211, 8.989], [-7.7, 6.211, 8.989], [-0.052, 5.637, 9.317], [-5.1, 5.632, 9.281], [-2.479, 2.402, 9.358], [-7.67, 2.406, 9.302], [-4.13, 1.092, 10.126], [-9.364, 1.102, 10.112], [-3.394, 4.332, 10.086], [-8.688, 4.292, 10.191], [-0.854, 2.693, 11.239], [-6.048, 2.594, 10.989], [-1.545, 5.924, 11.182], [-6.732, 5.778, 10.987], [-5.033, 4.534, 11.633], [-10.179, 4.586, 12.13], [-2.605, 1.415, 11.989], [-7.713, 1.254, 11.656], [-2.528, 3.977, 12.2], [-7.594, 3.843, 12.116], [-0.013, 0.799, 12.214], [-5.266, 0.72, 12.052], [-4.41, 2.772, 12.89], [-8.534, 2.172, 13.548], [-3.525, 5.963, 12.678], [-8.385, 5.883, 12.751], [-8.609, 4.318, 14.486], [-9.648, 6.588, 14.546], [-11.386, 4.716, 14.394], [-10.719, 8.936, 14.165], [-12.231, 6.965, 14.42], [-13.946, 4.945, 14.648], [-13.114, 9.206, 14.586], [-14.853, 7.321, 14.468], [-17.372, 6.977, 14.501], [-16.185, 11.6, 13.837], [-6.32, 9.284, 14.419], [-7.17, 3.805, 16.47], [-8.119, 6.113, 16.515], [-9.964, 4.366, 16.455], [-8.923, 8.505, 16.25], [-10.881, 6.753, 16.508], [-12.668, 4.924, 16.545], [-11.761, 9.063, 16.478], [-13.638, 7.273, 16.512], [-15.586, 5.545, 16.398], [-14.635, 9.629, 16.433], [-16.435, 7.886, 16.515], [-8.544, 4.077, 18.477], [-9.473, 6.432, 18.477], [-11.33, 4.666, 18.477], [-10.401, 8.786, 18.477], [-12.258, 7.021, 18.477], [-14.115, 5.255, 18.477], [-13.186, 9.375, 18.477], [-15.043, 7.609, 18.477], [-16.9, 5.843, 18.477], [-15.972, 9.964, 18.477], [-7.616, 8.198, 18.477], [-7.152, 3.783, 20.496], [-8.08, 6.138, 20.496], [-9.937, 4.372, 20.496], [-9.008, 8.492, 20.496], [-10.865, 6.726, 20.496], [-12.722, 4.96, 20.496], [-11.794, 9.081, 20.496], [-13.651, 7.315, 20.496], [-15.508, 5.549, 20.496], [-14.579, 9.669, 20.496], [-16.436, 7.904, 20.496]]}, "notes_on_the_results": {"warnings": ["The first layer's atoms have moved sideways against one another by 0.8 Å in rms, so that layer has turned or rearranged under the rest of the film, and the results are for that structure. In PET-MAD this placing takes 4.11 J/m² to part, against a median of 4.07 for all 16.", "The ceramic's top, from which the height is taken, is at its highest Si, and 0.72 Å above the bare face's. Of the atoms in its outer 1 Å, 1 of 4 Si has risen by 0.72 Å, 4 of 8 Ni have risen by 0.15 to 0.29 Å, 1 of 4 Si has sunk by 0.15 Å and 2 of 8 Ni have sunk by 0.18 to 0.20 Å. The rest have kept their heights within 0.1 Å.", "By PET-MAD's energies of known phases, these two would react, by 0.17 eV an atom. This is their contact before any new phase has grown."]}, "run_times": ["search of a film's placings with PET-MAD (92 atoms): 113 s on 16 vCPUs (AMD EPYC).", "r²SCAN+rVV10 relaxation of a slab, 7 runs (44 to 92 atoms): 46 to 5,066 s each on 16 vCPUs (AMD EPYC, Intel Xeon)."]}